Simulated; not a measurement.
{"formula": "YNi2Tl", "space_group": "Pmma", "property": "plasma frequency and Fermi velocity", "method": {"name": "r²SCAN", "program": "The DFT code and BoltzTraP2 26.3.1", "known_error": "In our tests on 28 metals, its plasma frequencies missed the measured ones by 13% in the median and were mostly too high, most of all in the magnets Fe and FeSn, at 1.7 and 2.6 times the measured."}, "notes": ["BoltzTraP2 interpolated the bands from 595 irreducible k-points. The sums over the Fermi surface are at 300 K, without spin–orbit coupling. The plasma frequency is Drude's, unscreened. All electrons are taken to have one mean free path λ, which isn't calculated. Correlations that make electrons heavier are left out."], "values": {"plasma_frequency_eV": 3.92, "rms_fermi_velocity_1e5_m_per_s": 3.85, "resistivity_times_mean_free_path_1e-16_ohm_m2": 13.9, "lowest_plasma_frequency_eV": 3.7, "highest_plasma_frequency_eV": 4.06, "resistivity_times_mean_free_path_along_best_axis_1e-16_ohm_m2": 12.0, "resistivity_times_mean_free_path_along_worst_axis_1e-16_ohm_m2": 17.4}, "structure": {"cell": {"a": 5.089, "b": 3.969, "c": 7.108}, "sites": [["Y", "2e", 0.25, 0, 0.2665], ["Ni", "2b", 0, 0.5, 0], ["Ni", "2e", 0.25, 0, 0.8953], ["Tl", "2f", 0.25, 0.5, 0.6466]], "relaxed_in": "r²SCAN", "starting_structure": "a calculated one, made by putting other elements into a structure from the Materials Project or the Crystallography Open Database and relaxing it with the learned potential PET-OMat"}, "ground_state": {"method": "r²SCAN", "program": "dft", "energy_above_hull_meV_per_atom": 10, "magnetic_order": "none"}, "notes_on_the_results": {"notes": ["The plasma frequency is 4.06 eV along b, 3.99 along a and 3.70 along c, with a root mean square of 3.92. On their own k-mesh, these sums have 0.71 states per eV and atom at the Fermi level.", "The resistivity times λ is 12.0 × 10⁻¹⁶ Ω m² along b, 13.3 along a and 17.4 along c, with a harmonic mean of 13.9."]}, "run_times": {"this_property": ["r²SCAN single point with band energies (8 atoms, 320 k-points, bands at 96 k-points): 20 s on 4 vCPUs (Intel Xeon).", "r²SCAN single point with band energies, 4 runs (8 atoms, 320 k-points): from 9 s (bands at 595 k-points) to 20 s (bands at 320 k-points) on 16 vCPUs (Intel Xeon), summing to 59 s.", "BoltzTraP2, band interpolation and Boltzmann transport, 3 runs (8 atoms, 7 bands): from 4 s (96 irreducible k-points) to 6 s (252 irreducible k-points) on 4 vCPUs (AMD EPYC), summing to 15 s.", "Together these used 18 vCPU-minutes."]}}